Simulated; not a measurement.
{"formula": "Ca3Pd2Ge4", "space_group": "C2/m", "property": "relaxed structure and formation energy", "method": {"name": "r²SCAN", "program": "dft", "known_error": "On alloys and other crystals with few anions or none in our tests, it missed measured formation enthalpies by 0.05 eV per atom and volumes by 1.5% on average. Its competing phases and elements may have used any of our builds. Put on one zero, their energies agreed within 0.13 meV per atom in nine of ten, but about one magnetic run in fifty ended in another state."}, "notes": ["A learned potential took the relaxation's first steps, and DFT finished it. No distortion of lower symmetry was looked for, except any that an order of spins or orbitals brings, so the crystal may be unstable against one.", "The hull is built from a list of measured and predicted phases of these elements, in the same method. Most of those were relaxed by a learned potential and then loosely by DFT, which in a few left the potential's cell as it was.", "In our tests the cohesive energies of 22 transition metals missed by 0.4 eV per atom on average, and a compound carries its elements' errors in proportion.", "The states at the Fermi level are averaged over about 0.1 eV.", "A label such as Ca1 counts that element's sites, in the structure's order.", "The formation energy is relative to fcc Ca, fcc Pd (ferromagnetic in r²SCAN, unlike the real metal; the moments lower that metal by about 10 meV per Pd atom) and diamond Ge.", "Our list of phases has no other structure of this formula, so none was compared."], "values": {"formation_energy_eV_per_atom": -0.729, "energy_above_hull_meV_per_atom": 48, "cohesive_energy_eV_per_atom": 4.06, "band_gap_eV": 0.0, "states_at_fermi_level_per_eV_per_atom": 0.42, "unenhanced_sommerfeld_coefficient_mJ_per_K2_per_mol_of_atoms": 0.99, "density_g_per_cm3": 5.47, "volume_Å3_per_atom": 21.04, "magnetic_order": "none", "dimensions_of_bonding": 3, "is_polar": false, "nearest_neighbours_Å": {"Pd–Ge": 2.48, "Ca–Ge": 3.05}, "neighbours": {"Ca1": "8 Ge (4 at 3.13, 2 at 3.19 and 2 at 3.42 Å) and 4 Pd at 3.67 Å", "Ca2": "8 Ge at 3.05 to 3.31 Å, 4 Pd (1 at 3.10, 2 at 3.13 and 1 at 3.17 Å) and 1 Ca at 3.59 Å", "Pd": "4 Ge (1 at 2.48, 2 at 2.49 and 1 at 2.69 Å), 6 Ca (4 at 3.10 to 3.17 and 2 at 3.67 Å) and 2 Pd at 3.53 Å", "Ge1": "3 Pd (2 at 2.49 and 1 at 2.69 Å), 1 Ge at 2.81 Å and 6 Ca at 3.14 to 3.42 Å", "Ge2": "1 Pd at 2.48 Å, 2 Ge at 2.64 Å and 6 Ca (1 at 3.05, 4 at 3.13 and 1 at 3.19 Å)"}, "lowest_mixture_of_other_formulas": [{"formula": "Ca2PdGe3", "space_group": "P6/mmm", "share_of_atoms": 0.533, "formation_energy_eV_per_atom": -0.746}, {"formula": "Ca5Pd6Ge6", "space_group": "Im-3m", "share_of_atoms": 0.378, "formation_energy_eV_per_atom": -0.825, "structure_is_from": "the Materials Project"}, {"formula": "CaGe", "space_group": "Cmcm", "share_of_atoms": 0.089, "formation_energy_eV_per_atom": -0.757, "structure_is_from": "the Materials Project"}], "energy_above_that_mixture_meV_per_atom": 48}, "structure": {"cell": {"a": 10.608, "b": 4.395, "c": 8.462, "beta": 106.27}, "sites": [["Ca", "2a", 0, 0, 0], ["Ca", "4i", 0.3743, 0, 0.3073], ["Pd", "4i", 0.3277, 0, 0.6615], ["Ge", "4i", 0.1, 0, 0.4208], ["Ge", "4i", 0.2809, 0, 0.9326]], "relaxed_in": "r²SCAN", "before_relaxation": {"source": "a calculated one from the Alexandria database", "space_group": "C2/m", "cell": {"a": 10.665, "b": 4.432, "c": 8.528, "beta": 106.58}, "sites": [["Ca", "2a", 0, 0, 0], ["Ca", "4i", 0.374, 0, 0.3077], ["Pd", "4i", 0.3281, 0, 0.6616], ["Ge", "4i", 0.0989, 0, 0.4205], ["Ge", "4i", 0.281, 0, 0.932]]}}, "notes_on_the_results": {"notes": ["No lower state came from starting with parallel or opposed spins."]}, "run_times": {"relaxation_and_ground_state": ["The learned potential PET-MAD, first guess at the structure, which DFT may not use (9 atoms): 18 s on 4 vCPUs (AMD EPYC).", "r²SCAN single point, 4 runs (9 atoms): from 14 s (192 k-points, light settings) to 15 s (240 k-points, light settings) on 4 vCPUs (AMD EPYC), summing to 59 s.", "r²SCAN single point, 8 runs: from 9 s (9 atoms, 192 k-points, spin-polarised, light settings) to 20 s (18 atoms, 120 k-points, spin-polarised, light settings) on 16 vCPUs (AMD EPYC), summing to 1.8 min.", "r²SCAN relaxation (9 atoms, 240 k-points, 7 steps): 16 s on 16 vCPUs (AMD EPYC).", "r²SCAN single point with band energies (9 atoms, 240 k-points, bands at 368 k-points): 20 s on 16 vCPUs (AMD EPYC).", "Together these used 44 vCPU-minutes."]}}